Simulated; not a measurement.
{"formula": "YbVO4", "space_group": "I4_1/amd", "property": "relaxed structure and formation energy", "method": {"name": "r²SCAN", "program": "dft", "known_error": "On oxides and halides in our tests, it missed measured formation enthalpies by 0.07 eV per atom and volumes by 1% on average."}, "notes": ["A learned potential took the relaxation's first steps, and DFT finished it. No distortion of lower symmetry was looked for, except any that an order of spins or orbitals brings, so the crystal may be unstable against one.", "The hull is built from a list of measured and predicted phases of these elements, in the same method. Most of those were relaxed by a learned potential and then loosely by DFT, which in a few left the potential's cell as it was.", "In our tests the cohesive energies of 22 transition metals missed by 0.4 eV per atom on average, and a compound carries its elements' errors in proportion.", "The formation energy is relative to fcc Yb, bcc V and O₂ molecules.", "r²SCAN binds trivalent Yb too weakly, by about 0.6 eV for each Yb atom beyond its usual error, and divalent YbCl₂ by 0.4, in our tests against measurement. It also puts Yb's filled 4f levels too high, which narrows the gap of a compound of divalent Yb or closes it.", "Beside the open 4f shell of trivalent Ce, Eu or Yb, the gap in r²SCAN usually opens at the 4f levels, and was 4 to 8 times too narrow in our tests on five oxides.", "r²SCAN can choose the wrong magnetic order, or give one to a crystal that really has none."], "caution": "Some of these results are doubtful; see the notes after them.", "values": {"formation_energy_eV_per_atom": -3.075, "energy_above_hull_meV_per_atom": 0, "cohesive_energy_eV_per_atom": 6.08, "band_gap_eV": 0.91, "density_g_per_cm3": 6.2, "volume_Å3_per_atom": 12.86, "magnetic_order": "ferromagnetic", "kind_of_order_is_decided_in_this_method": false, "net_moment_μB_per_formula_unit": 1.0, "dimensions_of_bonding": 3, "is_polar": false, "nearest_neighbours_Å": {"V–O": 1.71, "Yb–O": 2.26}, "neighbours": {"Yb": "8 O (4 at 2.26 and 4 at 2.41 Å) [distorted YbO₈ triangular dodecahedron]", "V": "4 O at 1.71 Å [VO₄ tetrahedron, angles 100 to 114°]", "O": "1 V at 1.71 Å and 2 Yb at 2.26 and 2.41 Å"}, "shortest_distances_of_other_pairs_Å": {"Yb–V": 3.11, "Yb–Yb": 3.85, "V–V": 3.85}, "lowest_mixture_of_other_formulas": [{"formula": "V2O5", "space_group": "P4/n", "share_of_atoms": 0.583, "formation_energy_eV_per_atom": -2.478, "structure_is_from": "our own calculations"}, {"formula": "Yb2O3", "space_group": "Ia-3", "share_of_atoms": 0.417, "formation_energy_eV_per_atom": -3.469, "structure_is_from": "the Materials Project"}], "energy_above_that_mixture_meV_per_atom": -185}, "measured": ["The measured optical gap is 3.79 eV, at an unstated temperature, by optical absorption, on a single crystal, taken here to be of the form with space group I4_1/amd (Panchal et al., arXiv:1201.5248, 2012).", "The measured bulk modulus is 141 GPa, at room temperature, by high-pressure x-ray diffraction (quoted by Errandonea and Garg, arXiv:1805.12418, 2018).", "The measured pressure of the first change of structure is about 7.3 GPa, to the scheelite type, by optical absorption, on a single crystal (Panchal et al., arXiv:1201.5248, 2012).", "The measured linear thermal expansion is 10.1 × 10⁻⁶/K, along c, from 303 to 1,173 K (quoted by Koryttseva et al., arXiv:2312.08738, 2023). Expansion usually quickens as a crystal warms, so a value that takes in higher temperatures tends to lie above the one at 300 K.", "The measured linear thermal expansion is 4.35 × 10⁻⁶/K, in the basal plane, from 303 to 1,173 K (quoted by Koryttseva et al., arXiv:2312.08738, 2023). Expansion usually quickens as a crystal warms, so a value that takes in higher temperatures tends to lie above the one at 300 K.", "The measured highest Raman-active phonon that isn't an LO mode is 898 cm⁻¹, by Raman spectroscopy (quoted by Errandonea and Garg, arXiv:1805.12418, 2018).", "Measured: band gap 3.79 eV (optical absorption).", "Measured: volume 12.87 Å³/atom (diffraction)."], "structure": {"origin_choice": 2, "cell": {"a": 7.039, "c": 6.227}, "sites": [["Yb", "4a", 0, 0.75, 0.125], ["V", "4b", 0, 0.25, 0.375], ["O", "16h", 0, 0.0637, 0.1998]], "relaxed_in": "r²SCAN", "before_relaxation": {"source": "a calculated one from the Materials Project", "space_group": "I4_1/amd", "origin_choice": 2, "cell": {"a": 7.285, "c": 6.414}, "sites": [["Yb", "4a", 0, 0.75, 0.125], ["V", "4b", 0, 0.25, 0.375], ["O", "16h", 0, 0.0632, 0.2066]]}}, "notes_on_the_results": {"notes": ["Through its 8 O, Yb shares edges with 4 Yb and 2 V, and corners with 4 V. Through its 4 O, V shares edges with 2 Yb, and corners with 4 Yb.", "The V₂O₅ in the mixture lies 12 meV per atom below a measured form, which is in space group Pmmn (COD 2020756).", "Another structure of this formula, one built by analogy with a form of YbTaO₄, in space group I4_1/a, lies 13 meV per atom above the crystal.", "The relaxed crystal is itself among the listed phases, one from the Materials Project, and the Materials Project or the COD lists a sample in its space group.", "The magnetic order is undecided, since no other order was obtained on this structure.", "Whether the band gap is direct is left open, since the calculated cell, of 48 atoms, is nearly 4 copies of a smaller one, whose bands it folds together.", "A further run with spin–orbit coupling isn't counted, since we couldn't show that it has the same state of the electrons.", "The bands are those of the cell of 48 atoms that gives the energy. It is made of copies or near copies of a smaller one, of 12 atoms, but a fresh run in that ended 8.3 meV per atom higher, with a gap of 0.80 eV on its own k-mesh. Such a difference can come from another state of the electrons, from a slight distortion that is lost, or from the k-mesh.", "A further start on the same structure and k-points, with the DFT code's light search for a lower state, ended at the same energy. That search tries few states, and is no full test of this one's stability, so there may be a lower one, with other bands."]}, "run_times": {"relaxation_and_ground_state": ["r²SCAN single point, 16 runs (12 atoms): from 19 s (5×5×5 k-mesh, spin-polarised, light settings) to 1.9 min (576 k-points, spin-polarised) on 4 vCPUs, summing to 17 min.", "r²SCAN single point, 10 runs (spin-polarised): from 51 s (24 atoms, 96 k-points, light settings) to 29 min (24 atoms, 128 k-points) on 16 vCPUs (AMD EPYC), summing to 94 min.", "r²SCAN relaxation, 4 runs (spin-polarised): from 38 s (12 atoms, 256 k-points, 5 steps) to 22 min (24 atoms, 63 k-points, 6 steps) on 16 vCPUs (AMD EPYC), summing to 28 min.", "r²SCAN relaxation (12 atoms, 576 k-points, spin-polarised, 3 steps): 5.1 min on 4 vCPUs (Intel Xeon 6975P-C).", "r²SCAN relaxation, 3 runs (spin-polarised): from 11 min (24 atoms, 128 k-points, 6 steps) to 35 min (48 atoms, 4×4×4 k-mesh, 5 steps) on 32 vCPUs (AMD EPYC), summing to 60 min.", "r²SCAN relaxation, with its SCF unconverged, 2 runs (spin-polarised): 4.3 min (24 atoms, 128 k-points) and 13 min (48 atoms, 4×4×4 k-mesh) on 16 vCPUs (AMD EPYC).", "r²SCAN single point with band energies, 4 runs (48 atoms, 4×4×4 k-mesh, spin-polarised): from 6.5 min (bands at 47 k-points) to 20 min (bands at 29 k-points) on 16 vCPUs (Intel Xeon), summing to 45 min.", "r²SCAN single point with band energies, 2 runs (48 atoms, 4×4×4 k-mesh, bands at 47 k-points, spin-polarised): 16 to 50 min each on 32 vCPUs (Intel Xeon).", "r²SCAN single point with band energies (12 atoms, 72 k-points, bands at 16 k-points, spin-polarised): 32 s on 4 vCPUs (AMD EPYC).", "r²SCAN single point with band energies, with its SCF unconverged, 2 runs (48 atoms, 4×4×4 k-mesh, bands at 47 k-points, spin-polarised): 10 to 51 min each on 16 vCPUs (Intel Xeon).", "r²SCAN+SOC single point with band energies (12 atoms, 72 k-points, bands at 16 k-points): 94 s on 16 vCPUs (AMD EPYC).", "r²SCAN single point with a light search for a lower state (48 atoms, 4×4×4 k-mesh, spin-polarised): 18 min on 16 vCPUs (Intel Xeon).", "Together these used 140 vCPU-hours."]}}